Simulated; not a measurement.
{"formula": "Ta3V2B6", "space_group": "Cmmm", "property": "Bader charges", "method": {"name": "r²SCAN, with Bader's analysis of the density", "program": "our DFT code", "known_error": "In our tests on over 100 crystals, our DFT code's and VASP's mean charges of an element differed by 0.01 e in the median, and by about 0.3 e at most, in perchlorates, where our DFT code's match a calculation with all the electrons."}, "notes": ["Sites are numbered by element in the order of the structure's list, and are given only where an element's atoms differ by 0.05 e or more.", "A Bader charge is not an oxidation state: in a salt it's usually smaller, and in an alloy it also counts how the atoms share the space.", "Our own script averages the atoms' charges, and gives any maximum of the density on a bond between two like atoms of a non-metal or metalloid to those atoms.", "Electrons between the atoms, as in an electride, count as an atom's unless the density has a maximum there.", "The values leave out spin–orbit coupling."], "structure": {"cell": {"a": 3.076, "b": 22.086, "c": 3.199}, "sites": [["Ta", "2a", 0, 0, 0], ["Ta", "4j", 0, 0.1919, 0.5], ["V", "4i", 0, 0.3867, 0], ["B", "4i", 0, 0.2734, 0], ["B", "4j", 0, 0.084, 0.5], ["B", "4j", 0, 0.4586, 0.5]], "relaxed_in": "r²SCAN", "starting_structure": "a calculated one from the Open Quantum Materials Database"}, "values": {"mean_charges_e": {"Ta": 1.33, "V": 1.04, "B": -1.01}, "charges_of_unlike_sites_e": {"Ta1": 1.58, "Ta2": 1.2, "B1": -1.16, "B2": -0.97, "B3": -0.9}, "mean_basin_volumes_Å3": {"Ta": 12.1, "V": 9.3, "B": 9.0}}, "ground_state": {"method": "r²SCAN", "program": "our DFT code", "energy_above_hull_meV_per_atom": 16, "magnetic_order": "none"}, "run_times": {"this_property": ["Our DFT code, r²SCAN single point with Bader charges (11 atoms, 960 k-points): 12 s on 16 vCPUs (AMD EPYC)."]}}